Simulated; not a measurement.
{"material": "amorphous SiO₂/largely crystalline HfO₂ with an oxide layer of 75% Sr and 25% Sc", "family": "dipole layers between amorphous silica and largely crystalline hafnia", "design": {"dopant": "Sc", "codopant": "Sr", "share": 75}, "added_cations_1e14_per_cm2": {"Sc": 1.81, "Sr": 5.44}, "method": "Learned potentials made this structure. NEP89 quenched the two films, and PET-MAD relaxed them, and then, with every mass set to 25 u, melted the middle of the stack at 5000 K, held it at 3200 K for 4.5 ps, cooled it to 1400 K in 9 ps and then to 100 K, and relaxed it. r²SCAN at 500 eV (PAW, Γ point, dipole correction) then relaxed it for up to 12 steps, towards 0.12 eV/Å. Atoms tagged 0 stayed where the potentials put them, and those tagged 2 moved as one body. The undoped stacks' and crystalline oxides' values were calculated beforehand in the DFT code, with the same PAW files. A threshold shift is the vacuum step of a blank, which is the same stack with a layer of HfO₂, less this stack's.", "check_against_measurements": "This method missed its check: for six elements, differences between mean shifts were 0.32 V off, where 0.25 was allowed and predicting no change gives 0.44. That supports a large change's direction, and not its size. The other quantities are unchecked. Measured with Sc alone, in other stacks: −0.05 V for a whole film of its oxide, with fixed charge taken out (Adachi et al., ECS Transactions 11(4), 157, 2007). Measured with Sr alone, in other stacks: the most negative of five caps of unknown dose (Kirsch et al., Applied Physics Letters, 2008), whose shifts were 0.25 to 0.6 V in size (Sivasubramani et al., VLSI Symposium 2007).", "limits": "There is no silicon channel, gate metal or fixed charge, and the layer was put at the interface by hand. The potentials have no explicit long-range electrostatics. PET-MAD's energies favour large dipoles more than r²SCAN's do, so it probably exaggerates differences between layers. The slab's free faces can set its gap. The melt's height is fixed by an assumed volume for each oxide, which the added thickness mostly repeats.", "note": "This is one small glass. Its step scatters from glass to glass by 0.6 to 1.2 V, depending on the layer, so only the mean of many is a prediction. A state's shares are as the DFT code divides it among the atoms, and another division would give other shares.", "zero_of_the_shifts": "The blank only adds HfO₂ to HfO₂, which should shift nothing, yet its vacuum step lies 0.26 ± 0.05 V from that of the stack with no layer, for an unknown cause. So the zero of these shifts is unsure by about that much, and those from the blank were mostly more negative than the measured ones.", "threshold_shift_of_all_cells_V": {"mean": -0.955, "standard_error": 0.077, "cells": 127, "mean_from_the_stack_with_no_layer": -0.691}, "r2SCAN": {"vacuum_step_hafnia_less_silica_eV": -0.098, "slab_gap_eV": 4.174, "highest_filled_state_shares": {"O": 0.94, "Si": 0.0, "Hf": 0.04, "Sr": 0.01, "Sc": 0.0}, "lowest_empty_state_shares": {"O": 0.66, "Si": 0.31, "Hf": 0.0, "Sr": 0.02, "Sc": 0.01}, "threshold_shift_V": -1.32, "largest_force_left_eV_per_angstrom": 0.108, "dopants": {"Sc": {"effective_coordination_number": 4.76, "oxygen_bond_angstrom": 2.056, "share_of_its_oxygens_on_Si": 0.44, "share_of_its_oxygens_on_Hf": 0.56}, "Sr": {"effective_coordination_number": 5.56, "oxygen_bond_angstrom": 2.515, "share_of_its_oxygens_on_Si": 0.62, "share_of_its_oxygens_on_Hf": 0.5}}, "Si_O_Si_bridges": 42, "oxygens_on_one_Si": 12, "O_O_bonds": 0}, "structure_from_the_learned_potentials": {"cell_angstrom": [10.5, 10.5, 29.0], "elements": "O O O O O O Si O O O O O Si Si O O Si O O Si O O Si Si O O O Si O Si Si O O O O O Si O O O Si O O Si Si Si O Si Si Si Si Si O O Si Si O O O O O Si O O Si O O O O O O O Hf O Hf Hf O Hf Hf Hf O Hf O O O O O O O Hf Hf O Hf Hf O O O O Hf O O O Hf O O O O Hf O O O O O Hf O O O Hf Hf Hf O Hf O O O Hf Hf O O O O O O O O O O Hf Hf O O O Hf O O O O O Sr Sc O O Sr Sr Sc O O O Sr Sr Sr", "tags": "11011101000011110100001111110101011001101010001011111001111110011000000121112121222212212121211121221121211211122111211112222122112212222121112211111111111111111", "positions_angstrom": [[8.622, 4.116, 11.4], [1.965, 0.618, 12.577], [5.738, 10.232, 6.349], [3.49, 9.237, 13.479], [6.304, 10.163, 12.074], [4.576, 1.832, 10.251], [6.43, 6.566, 7.578], [1.972, 5.85, 11.604], [1.25, 0.537, 7.462], [0.655, 1.933, 5.342], [3.642, 8.702, 6.787], [6.142, 5.999, 9.099], [6.646, 1.083, 12.689], [5.166, 6.855, 10.14], [10.048, 1.351, 9.197], [5.249, 1.932, 12.782], [0.728, 7.141, 7.978], [2.127, 1.678, 9.625], [9.621, 7.134, 5.432], [8.644, 1.46, 8.317], [10.139, 5.967, 7.736], [3.02, 0.403, 5.669], [3.333, 5.286, 12.216], [8.533, 0.556, 15.043], [8.304, 8.475, 12.435], [7.749, 1.73, 11.678], [10.148, 6.868, 11.701], [3.183, 4.628, 15.375], [0.461, 9.756, 5.237], [6.675, 8.619, 12.366], [0.999, 1.764, 8.499], [4.532, 5.999, 11.382], [2.16, 6.698, 7.326], [1.009, 7.293, 9.542], [6.081, 3.681, 10.973], [4.944, 6.432, 6.863], [1.363, 0.512, 5.846], [7.818, 2.566, 9.22], [8.628, 1.496, 16.336], [7.773, 0.113, 8.091], [3.521, 0.757, 9.706], [8.379, 9.39, 5.92], [7.23, 1.003, 14.182], [7.14, 9.61, 6.977], [4.124, 10.233, 6.727], [3.674, 7.267, 7.498], [3.514, 3.695, 11.888], [10.28, 2.947, 6.327], [1.109, 7.156, 11.138], [9.354, 7.358, 13.016], [2.666, 9.722, 12.194], [7.57, 3.088, 10.737], [3.503, 5.469, 13.843], [0.056, 8.493, 7.383], [9.87, 8.713, 5.93], [4.801, 2.826, 11.475], [9.965, 0.496, 14.317], [1.64, 8.524, 11.757], [7.237, 3.837, 13.749], [4.702, 4.682, 16.029], [9.938, 3.626, 13.571], [9.252, 5.818, 6.38], [8.962, 2.128, 6.865], [6.073, 7.885, 11.014], [8.604, 4.362, 13.094], [9.746, 4.379, 5.736], [3.961, 7.389, 9.093], [6.796, 8.162, 7.641], [7.65, 5.815, 6.785], [4.055, 0.388, 8.22], [0.745, 3.134, 7.642], [3.418, 10.018, 10.71], [5.198, 6.656, 22.233], [1.658, 4.13, 19.978], [5.127, 0.296, 18.251], [8.806, 5.548, 18.193], [5.197, 2.772, 23.706], [6.979, 8.211, 19.589], [3.447, 4.068, 23.336], [1.682, 0.205, 18.135], [1.698, 2.772, 23.709], [6.949, 9.319, 23.334], [10.448, 0.289, 21.948], [6.947, 2.818, 21.752], [8.688, 9.439, 19.776], [5.2, 8.024, 23.704], [5.197, 10.464, 23.758], [5.232, 9.45, 19.82], [3.445, 2.817, 21.752], [1.783, 5.572, 18.458], [3.448, 9.318, 23.334], [10.469, 6.838, 18.085], [6.945, 4.068, 23.336], [0.002, 2.983, 19.608], [3.316, 6.999, 18.068], [3.637, 4.538, 18.561], [3.448, 0.29, 21.945], [6.877, 1.569, 18.199], [8.695, 6.654, 22.234], [10.451, 8.069, 21.748], [1.587, 9.378, 19.664], [8.723, 1.608, 20.035], [10.448, 9.316, 23.335], [1.695, 1.588, 20.076], [3.449, 5.541, 21.947], [0.174, 4.318, 18.029], [5.134, 1.889, 20.06], [1.697, 6.654, 22.232], [3.352, 1.589, 18.033], [5.196, 0.046, 16.194], [8.712, 4.108, 19.646], [8.698, 8.023, 23.705], [8.697, 10.465, 23.763], [7.008, 2.93, 19.662], [8.416, 4.732, 16.493], [2.561, 3.192, 15.096], [10.448, 2.816, 21.754], [8.684, 0.398, 18.309], [10.364, 8.221, 19.567], [3.299, 2.871, 19.63], [1.69, 10.112, 16.122], [5.199, 1.405, 22.234], [3.449, 8.067, 21.75], [1.697, 5.214, 23.76], [5.197, 5.214, 23.761], [5.152, 5.916, 17.92], [1.697, 1.404, 22.236], [8.699, 2.773, 23.709], [6.938, 9.539, 17.919], [8.729, 6.916, 20.12], [8.694, 5.214, 23.762], [6.946, 5.54, 21.947], [1.701, 6.881, 20.094], [6.951, 8.069, 21.749], [1.697, 8.023, 23.703], [6.95, 0.292, 21.946], [1.698, 10.464, 23.762], [3.449, 8.279, 19.624], [10.446, 4.068, 23.338], [3.47, 9.568, 18.033], [5.178, 6.873, 19.942], [10.238, 9.55, 17.75], [8.699, 1.406, 22.237], [10.445, 5.54, 21.948], [6.29, 4.273, 18.438], [5.352, 7.302, 16.327], [6.184, 8.213, 13.842], [10.292, 7.871, 14.223], [0.041, 3.302, 15.872], [6.363, 8.969, 15.907], [7.115, 6.785, 18.143], [0.041, 1.578, 18.114], [3.097, 7.997, 15.703], [6.11, 5.901, 14.35], [10.428, 9.302, 15.582], [8.326, 9.525, 15.566], [2.148, 5.551, 16.226], [8.504, 6.003, 13.404], [3.312, 0.943, 14.689], [6.712, 3.069, 16.122], [10.471, 1.695, 12.188]]}, "structure_after_r2SCAN": {"cell_angstrom": [10.5, 10.5, 29.0], "elements": "O O O O O O Si O O O O O Si Si O O Si O O Si O O Si Si O O O Si O Si Si O O O O O Si O O O Si O O Si Si Si O Si Si Si Si Si O O Si Si O O O O O Si O O Si O O O O O O O Hf O Hf Hf O Hf Hf Hf O Hf O O O O O O O Hf Hf O Hf Hf O O O O Hf O O O Hf O O O O Hf O O O O O Hf O O O Hf Hf Hf O Hf O O O Hf Hf O O O O O O O O O O Hf Hf O O O Hf O O O O O Sr Sc O O Sr Sr Sc O O O Sr Sr Sr", "tags": "11011101000011110100001111110101011001101010001011111001111110011000000121112121222212212121211121221121211211122111211112222122112212222121112211111111111111111", "positions_angstrom": [[8.528, 4.264, 11.184], [1.973, 0.682, 12.451], [5.738, 10.232, 6.349], [3.472, 9.25, 13.366], [6.274, 10.254, 11.864], [4.56, 1.832, 10.175], [6.43, 6.566, 7.578], [1.954, 5.931, 11.438], [1.25, 0.537, 7.462], [0.655, 1.933, 5.342], [3.642, 8.702, 6.787], [6.142, 5.999, 9.099], [6.577, 1.171, 12.51], [5.175, 6.881, 10.108], [10.041, 1.359, 9.196], [5.188, 2.029, 12.651], [0.728, 7.141, 7.978], [2.115, 1.674, 9.621], [9.621, 7.134, 5.432], [8.644, 1.46, 8.317], [10.139, 5.967, 7.736], [3.02, 0.403, 5.669], [3.282, 5.337, 12.066], [8.451, 0.593, 14.811], [8.307, 8.582, 12.24], [7.692, 1.845, 11.538], [10.094, 6.875, 11.563], [3.061, 4.611, 15.132], [0.461, 9.756, 5.237], [6.679, 8.725, 12.195], [0.999, 1.764, 8.499], [4.557, 6.07, 11.378], [2.16, 6.698, 7.326], [1.021, 7.42, 9.499], [5.997, 3.756, 10.781], [4.944, 6.432, 6.863], [1.363, 0.512, 5.846], [7.785, 2.611, 9.101], [8.563, 1.551, 16.077], [7.773, 0.113, 8.091], [3.501, 0.747, 9.687], [8.379, 9.39, 5.92], [7.126, 1.047, 14.004], [7.14, 9.61, 6.977], [4.124, 10.233, 6.727], [3.674, 7.267, 7.498], [3.439, 3.764, 11.68], [10.28, 2.947, 6.327], [1.062, 7.236, 11.08], [9.277, 7.407, 12.848], [2.625, 9.756, 12.118], [7.501, 3.188, 10.588], [3.382, 5.521, 13.676], [0.056, 8.493, 7.383], [9.87, 8.713, 5.93], [4.746, 2.9, 11.335], [9.855, 0.521, 14.042], [1.526, 8.601, 11.743], [7.141, 3.9, 13.491], [4.58, 4.653, 15.766], [9.858, 3.738, 13.329], [9.252, 5.818, 6.38], [8.962, 2.128, 6.865], [6.088, 7.962, 10.868], [8.511, 4.46, 12.88], [9.746, 4.379, 5.736], [3.961, 7.389, 9.093], [6.796, 8.162, 7.641], [7.65, 5.815, 6.785], [4.055, 0.388, 8.22], [0.745, 3.134, 7.642], [3.388, 9.972, 10.635], [5.056, 6.582, 21.907], [1.528, 4.073, 19.666], [5.008, 0.287, 18.01], [8.682, 5.531, 17.885], [5.056, 2.698, 23.38], [6.857, 8.172, 19.289], [3.306, 3.994, 23.01], [1.556, 0.198, 17.89], [1.556, 2.699, 23.383], [6.807, 9.245, 23.008], [10.306, 0.215, 21.622], [6.806, 2.744, 21.426], [8.567, 9.398, 19.475], [5.059, 7.95, 23.378], [5.056, 10.39, 23.432], [5.103, 9.406, 19.541], [3.304, 2.743, 21.425], [1.654, 5.533, 18.169], [3.306, 9.244, 23.008], [10.341, 6.826, 17.756], [6.804, 3.994, 23.01], [-0.139, 2.949, 19.3], [3.176, 6.983, 17.767], [3.516, 4.524, 18.286], [3.306, 0.216, 21.618], [6.762, 1.56, 17.876], [8.554, 6.58, 21.908], [10.31, 7.995, 21.422], [1.46, 9.332, 19.382], [8.585, 1.562, 19.718], [10.306, 9.242, 23.009], [1.583, 1.53, 19.746], [3.307, 5.467, 21.621], [0.026, 4.309, 17.747], [5.0, 1.821, 19.721], [1.556, 6.58, 21.906], [3.224, 1.592, 17.69], [5.126, 0.064, 15.954], [8.574, 4.062, 19.322], [8.557, 7.949, 23.379], [8.556, 10.391, 23.437], [6.88, 2.901, 19.349], [8.281, 4.736, 16.177], [2.438, 3.198, 14.774], [10.307, 2.742, 21.428], [8.552, 0.366, 18.016], [10.24, 8.18, 19.26], [3.17, 2.839, 19.312], [1.579, 10.144, 15.853], [5.057, 1.331, 21.907], [3.307, 7.994, 21.423], [1.556, 5.14, 23.433], [5.056, 5.14, 23.435], [5.024, 5.902, 17.636], [1.556, 1.33, 21.91], [8.558, 2.7, 23.383], [6.806, 9.532, 17.666], [8.598, 6.86, 19.79], [8.552, 5.14, 23.436], [6.805, 5.466, 21.62], [1.558, 6.835, 19.781], [6.81, 7.995, 21.422], [1.556, 7.949, 23.377], [6.809, 0.218, 21.62], [1.557, 10.39, 23.435], [3.314, 8.252, 19.322], [10.305, 3.994, 23.012], [3.348, 9.571, 17.76], [5.051, 6.826, 19.622], [10.139, 9.537, 17.479], [8.558, 1.332, 21.911], [10.304, 5.467, 21.622], [6.159, 4.263, 18.152], [5.197, 7.306, 16.041], [6.186, 8.282, 13.647], [10.221, 7.863, 14.062], [-0.055, 3.318, 15.606], [6.26, 8.97, 15.687], [6.991, 6.787, 17.81], [-0.076, 1.56, 17.817], [2.938, 7.971, 15.458], [5.975, 5.953, 14.089], [10.336, 9.342, 15.362], [8.239, 9.582, 15.374], [2.004, 5.495, 15.983], [8.368, 6.093, 13.204], [3.267, 0.972, 14.596], [6.598, 3.065, 15.83], [10.494, 1.792, 12.034]]}, "run_times": ["melt and quench of 2 cells with the learned potential PET-MAD, 64 runs (161 atoms): 1,983 to 5,101 s each on 4 vCPUs (AMD EPYC, Intel Xeon).", "r²SCAN relaxation, 127 runs (161 atoms): 94 to 748 s each on 16 vCPUs (AMD EPYC, Intel Xeon).", "HSE06 single point, 4 runs (161 atoms): 388 to 964 s each on 16 vCPUs (AMD EPYC, Intel Xeon)."]}